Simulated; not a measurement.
{"formula": "Rb2Mo2O7", "space_group": "Ama2", "property": "refractive index and optical absorption", "method": {"name": "r²SCAN by independent particles, moved to HSE06's gap, without excitons, local fields, phonons or spin–orbit coupling", "program": "dft", "known_error": "In our tests on 54 crystals with direct gaps over 1.2 eV, it missed the refractive index measured below the gap by 3% on average, while Abbe numbers were about a quarter too high, and absorption near the edge was often only half the measured."}, "notes": ["The onsets share the error of HSE06's gap. In our tests on 35 oxides of early transition metals to which it gave over 4 eV, HSE06's gap was always wider than the measured one, mostly an edge of absorption, by 1.0 eV on average.", "Coordinates of k are in the reciprocal axes of the conventional cell.", "The remaining notes are on the crystal's structure and ground state.", "A real form can lie above another if it is made at high pressure or temperature. DFT can also misrank two forms, as r²SCAN puts rutile above anatase, and hcp Co above bcc.", "In a wide-gap oxide of Ti, V, Nb, Ta, Mo or W, the gap in r²SCAN is typically 0 to 15% below the measured edge of absorption, by our tests."], "caution": "The crystal's structure or ground state is in some doubt; see the notes after the results.", "values": {"refractive_index_at_long_wavelengths": 1.87, "electronic_permittivity": 3.48, "refractive_index_at_589_nm": 1.91, "refractive_index_at_589_nm_by_polarisation": {"along a": 1.94, "along b": 1.9, "along c": 1.89}, "birefringence_at_long_wavelengths": 0.05, "birefringence_at_589_nm": 0.055, "abbe_number": 28, "onset_of_direct_absorption_at_1_per_μm_eV": 4.91, "onset_above_band_gap_eV": 0.07, "onset_of_direct_absorption_at_10_per_μm_eV": 5.03, "direct_absorption_at_589_nm_per_μm": 0, "efficiency_of_an_ideal_solar_cell_0.5_μm_thick_by_direct_absorption_percent": 0.0}, "structure": {"cell": {"a": 11.918, "b": 12.881, "c": 10.267}, "sites": [["Rb", "4a", 0, 0, 0], ["Rb", "4b", 0.25, 0.0166, 0.2406], ["Rb", "4b", 0.25, 0.2486, 0.479], ["Rb", "4b", 0.25, 0.2876, 0.9991], ["Mo", "4a", 0, 0, 0.5652], ["Mo", "4b", 0.25, 0.0327, 0.7898], ["Mo", "8c", 0.0136, 0.2473, 0.7323], ["O", "4b", 0.25, 0.024, 0.9608], ["O", "4b", 0.25, 0.1621, 0.7414], ["O", "8c", 0.0317, 0.1421, 0.6085], ["O", "8c", 0.0383, 0.2053, 0.891], ["O", "8c", 0.1014, 0.3498, 0.6878], ["O", "8c", 0.1113, 0.4814, 0.9619], ["O", "8c", 0.1237, 0.2068, 0.2261], ["O", "8c", 0.1238, 0.4719, 0.2329]], "relaxed_in": "r²SCAN", "starting_structure": "a measured one from the Crystallography Open Database"}, "ground_state": {"method": "r²SCAN", "program": "dft", "energy_above_hull_meV_per_atom": 6, "magnetic_order": "none"}, "notes_on_the_results": {"notes": ["Every transition is moved up by 1.08 eV, which makes the least direct gap 4.87 eV, as in HSE06. The band gap in HSE06 is 4.84 eV, and without phonons nothing is absorbed between the two.", "The transition across r²SCAN's least direct gap, at the zone-boundary point k = (0, 1, 0), is weak: its Kane energy 2|p|²/m is 0.06 eV, as a mean over polarisations (0.18 along a, 0.00 along b and 0.00 along c). That is summed over the 2 transitions within about 0.03 eV of the lowest. The first transition at that point whose mean Kane energy is 1 eV or more lies 0.84 eV higher.", "The polarisations' onsets lie close together: their spread, from where one reaches 1 per μm to where all do, is 0.06 eV.", "Up to 12 eV, the mean ε₂, smoothed by 0.1 eV, has peaks of 6.2 at 6.2 eV, 4.5 at 8.9 eV and 3.5 at 10.6 eV.", "The remaining notes are on the crystal's structure and ground state.", "The crystal lies 6 meV per atom above another structure of this formula, one built by analogy with a form of K₂Mo₂O₇, in space group P-1."]}, "run_times": {"this_property": ["HSE06 single point with band energies (44 atoms, 8 k-points, bands at 3 k-points): 30 s on 32 vCPUs (AMD EPYC).", "r²SCAN single point with independent-particle optics (44 atoms, 32 k-points, 372 bands, k·p interpolation between the k-points): 1.9 min on 16 vCPUs (AMD EPYC).", "r²SCAN single point with independent-particle optics (44 atoms, 32 k-points, 1 k-point for the optics, 124 empty bands): 51 s on 16 vCPUs (AMD EPYC).", "Together these used 61 vCPU-minutes."]}}